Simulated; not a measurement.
{"material": "amorphous SiO₂/largely crystalline HfO₂ with an oxide layer of 75% W and 25% Pb", "family": "dipole layers between amorphous silica and largely crystalline hafnia", "design": {"dopant": "Pb", "codopant": "W", "share": 75}, "added_cations_1e14_per_cm2": {"Pb": 1.81, "W": 5.44}, "method": "Learned potentials made this structure. NEP89 quenched the two films, and PET-MAD relaxed them, and then, with every mass set to 25 u, melted the middle of the stack at 5000 K, held it at 3200 K for 4.5 ps, cooled it to 1400 K in 9 ps and then to 100 K, and relaxed it. r²SCAN at 500 eV (PAW, Γ point, dipole correction) then relaxed it for up to 12 steps, towards 0.12 eV/Å. Atoms tagged 0 stayed where the potentials put them, and those tagged 2 moved as one body. The undoped stacks' and crystalline oxides' values were calculated beforehand in the DFT code, with the same PAW files. A threshold shift is the vacuum step of a blank, which is the same stack with a layer of HfO₂, less this stack's.", "check_against_measurements": "This method missed its check: for six elements, differences between mean shifts were 0.32 V off, where 0.25 was allowed and predicting no change gives 0.44. That supports a large change's direction, and not its size. The other quantities are unchecked. No measured shift was compared for Pb. No measured shift was compared for W.", "limits": "There is no silicon channel, gate metal or fixed charge, and the layer was put at the interface by hand. The potentials have no explicit long-range electrostatics. PET-MAD's energies favour large dipoles more than r²SCAN's do, so it probably exaggerates differences between layers. The slab's free faces can set its gap. The melt's height is fixed by an assumed volume for each oxide, which the added thickness mostly repeats.", "note": "This is one small glass. Its step scatters from glass to glass by 0.6 to 1.2 V, depending on the layer, so only the mean of many is a prediction. A state's shares are as the DFT code divides it among the atoms, and another division would give other shares.", "zero_of_the_shifts": "The blank only adds HfO₂ to HfO₂, which should shift nothing, yet its vacuum step lies 0.26 ± 0.05 V from that of the stack with no layer, for an unknown cause. So the zero of these shifts is unsure by about that much, and those from the blank were mostly more negative than the measured ones.", "threshold_shift_of_all_cells_V": {"mean": -0.523, "standard_error": 0.065, "cells": 128, "mean_from_the_stack_with_no_layer": -0.258}, "r2SCAN": {"vacuum_step_hafnia_less_silica_eV": -0.295, "slab_gap_eV": 3.149, "highest_filled_state_shares": {"O": 0.95, "Si": 0.0, "Hf": 0.05, "Pb": 0.0, "W": 0.0}, "lowest_empty_state_shares": {"O": 0.38, "Si": 0.01, "Hf": 0.01, "Pb": 0.03, "W": 0.57}, "threshold_shift_V": -0.994, "largest_force_left_eV_per_angstrom": 0.105, "dopants": {"Pb": {"effective_coordination_number": 2.89, "oxygen_bond_angstrom": 2.287, "share_of_its_oxygens_on_Si": 0.17, "share_of_its_oxygens_on_Hf": 0.0}, "W": {"effective_coordination_number": 4.45, "oxygen_bond_angstrom": 1.834, "share_of_its_oxygens_on_Si": 0.04, "share_of_its_oxygens_on_Hf": 0.42}}, "Si_O_Si_bridges": 47, "oxygens_on_one_Si": 2, "O_O_bonds": 0}, "structure_from_the_learned_potentials": {"cell_angstrom": [10.5, 10.5, 30.0], "elements": "O O O Si O Si Si Si Si O O O Si O O Si O O Si O Si O O Si O Si O Si O Si O O O O O Si O O Si O Si O O O O O O Si O O O O O O O Si O Si Si Si Si O Si O O O O O Si O O O O Hf O Hf Hf O O O O O O O O O Hf Hf O O O Hf O Hf O O O O Hf O Hf O O O Hf O Hf Hf O O O O Hf Hf Hf O Hf Hf O Hf O O O Hf Hf Hf O O O Hf O Hf O O O O O O O O Hf O O O Pb O O O Pb O O W W W W O O O O O W O O O O O O O W O O O", "tags": "1010011110010111110000110000100011111101010100100001000111101011010101002212212212222111212111222221221121112122122111121111221212211121211112221111111111111111111111111111", "positions_angstrom": [[2.938, 5.376, 9.964], [8.64, 5.703, 7.339], [2.217, 9.78, 8.957], [5.654, 4.928, 6.529], [6.681, 10.021, 8.638], [5.339, 0.314, 8.336], [0.62, 4.079, 11.659], [3.191, 5.526, 11.586], [1.686, 4.862, 9.05], [6.353, 4.644, 7.976], [8.553, 8.902, 7.221], [0.753, 2.531, 12.077], [1.719, 0.686, 8.32], [8.135, 0.872, 11.833], [7.782, 6.113, 11.64], [9.139, 10.203, 11.271], [4.432, 9.689, 7.57], [0.201, 0.053, 11.632], [2.967, 1.622, 5.751], [2.766, 3.223, 5.44], [8.082, 9.222, 8.718], [2.188, 3.916, 7.809], [7.802, 7.833, 9.553], [1.258, 1.258, 11.23], [8.873, 7.211, 5.192], [7.969, 4.474, 8.186], [9.904, 9.843, 5.18], [2.728, 4.519, 6.393], [9.649, 4.519, 12.11], [0.227, 0.651, 5.721], [0.451, 7.987, 6.561], [4.494, 1.259, 5.257], [7.29, 3.424, 12.016], [9.082, 10.112, 9.642], [8.299, 4.378, 9.75], [3.422, 8.803, 8.477], [1.255, 1.517, 9.625], [6.06, 7.886, 11.605], [8.563, 2.838, 5.798], [2.807, 1.12, 11.671], [8.208, 5.837, 5.768], [4.599, 0.729, 9.723], [2.876, 1.287, 7.345], [5.487, 1.495, 12.011], [8.455, 3.114, 7.412], [5.592, 3.574, 5.664], [1.755, 5.065, 12.264], [9.53, 8.482, 6.007], [0.432, 0.506, 7.336], [6.58, 5.996, 5.721], [1.726, 0.815, 5.059], [3.46, 7.123, 11.937], [4.114, 5.325, 6.655], [0.811, 6.047, 8.348], [7.326, 1.817, 5.382], [7.585, 7.644, 11.157], [4.267, 9.639, 11.912], [4.305, 0.638, 11.318], [4.512, 8.178, 11.294], [1.43, 6.865, 7.096], [7.002, 1.864, 12.439], [1.761, 5.754, 5.944], [8.232, 4.59, 11.351], [0.672, 4.121, 10.042], [8.563, 4.352, 5.112], [4.43, 4.711, 12.142], [5.712, 1.647, 7.496], [4.276, 8.207, 9.703], [5.797, 2.002, 5.925], [8.611, 8.749, 11.838], [2.737, 7.598, 7.726], [9.898, 2.016, 5.417], [8.184, 3.083, 23.128], [9.657, 10.082, 24.513], [6.963, 1.8, 14.082], [9.659, 3.082, 24.513], [1.82, 8.332, 23.409], [6.791, 6.702, 19.258], [0.453, 4.83, 24.88], [2.933, 6.582, 23.125], [9.464, 1.338, 20.974], [5.654, 6.584, 22.931], [8.512, 1.333, 24.941], [3.261, 4.832, 24.939], [8.182, 6.585, 23.129], [4.251, 10.234, 19.051], [5.459, 3.12, 20.791], [2.76, 8.343, 19.521], [0.452, 8.332, 24.883], [6.797, 4.889, 21.215], [5.653, 10.082, 22.932], [5.443, 10.079, 20.808], [4.251, 4.898, 21.036], [0.165, 6.583, 20.795], [0.407, 3.081, 22.925], [5.701, 1.332, 24.888], [2.935, 3.082, 23.124], [8.513, 8.334, 24.941], [4.407, 3.081, 24.515], [6.693, 5.31, 17.231], [7.07, 1.333, 23.417], [3.26, 1.333, 24.938], [1.523, 8.331, 21.282], [0.572, 9.256, 16.479], [7.072, 4.833, 23.415], [9.339, 2.827, 18.888], [5.509, 6.545, 20.848], [0.22, 10.122, 20.832], [0.404, 10.081, 22.926], [6.888, 3.11, 19.332], [0.405, 6.582, 22.926], [8.514, 4.835, 24.94], [8.126, 8.354, 19.54], [7.068, 8.333, 23.418], [1.822, 4.83, 23.409], [1.544, 1.356, 21.267], [2.785, 4.733, 19.615], [2.858, 1.381, 19.575], [0.762, 3.766, 15.835], [4.404, 10.082, 24.516], [9.53, 8.449, 21.01], [8.943, 10.494, 15.35], [1.498, 4.797, 21.267], [8.139, 4.935, 19.18], [1.821, 1.332, 23.409], [9.658, 6.582, 24.512], [2.826, 0.99, 17.371], [5.702, 4.831, 24.885], [9.497, 4.72, 20.752], [4.405, 6.581, 24.515], [5.656, 3.081, 22.931], [7.97, 1.333, 19.515], [4.046, 3.083, 19.29], [6.803, 8.284, 21.292], [3.26, 8.332, 24.937], [1.685, 10.077, 19.441], [0.452, 1.333, 24.88], [4.27, 1.295, 21.046], [4.289, 8.286, 20.823], [6.771, 1.357, 21.249], [0.127, 3.039, 20.785], [2.932, 10.082, 23.125], [8.181, 10.083, 23.128], [5.7, 8.332, 24.89], [1.646, 8.656, 14.575], [3.355, 3.863, 14.767], [8.527, 2.829, 15.938], [3.107, 8.575, 17.516], [5.395, 4.588, 14.085], [9.288, 6.681, 19.314], [1.757, 6.404, 15.178], [2.285, 4.832, 15.8], [9.587, 10.04, 17.065], [3.918, 10.166, 16.981], [5.371, 6.49, 17.384], [7.855, 0.748, 17.365], [5.479, 0.712, 16.538], [9.411, 4.809, 17.559], [6.907, 10.053, 19.452], [2.612, 4.764, 17.524], [7.104, 0.612, 15.558], [8.573, 8.601, 17.444], [10.47, 1.358, 17.165], [3.489, 9.809, 15.281], [1.69, 6.59, 19.423], [5.76, 8.166, 17.072], [9.503, 10.191, 19.064], [6.609, 9.654, 14.848], [9.865, 3.124, 16.975], [4.268, 6.356, 18.92], [1.517, 3.058, 19.323], [4.341, 6.004, 15.976]]}, "structure_after_r2SCAN": {"cell_angstrom": [10.5, 10.5, 30.0], "elements": "O O O Si O Si Si Si Si O O O Si O O Si O O Si O Si O O Si O Si O Si O Si O O O O O Si O O Si O Si O O O O O O Si O O O O O O O Si O Si Si Si Si O Si O O O O O Si O O O O Hf O Hf Hf O O O O O O O O O Hf Hf O O O Hf O Hf O O O O Hf O Hf O O O Hf O Hf Hf O O O O Hf Hf Hf O Hf Hf O Hf O O O Hf Hf Hf O O O Hf O Hf O O O O O O O O Hf O O O Pb O O O Pb O O W W W W O O O O O W O O O O O O O W O O O", "tags": "1010011110010111110000110000100011111101010100100001000111101011010101002212212212222111212111222221221121112122122111121111221212211121211112221111111111111111111111111111", "positions_angstrom": [[2.969, 5.41, 9.925], [8.64, 5.703, 7.339], [2.224, 9.779, 8.944], [5.654, 4.928, 6.529], [6.681, 10.021, 8.638], [5.336, 0.305, 8.318], [0.684, 4.091, 11.66], [3.282, 5.548, 11.538], [1.709, 4.875, 9.047], [6.353, 4.644, 7.976], [8.553, 8.902, 7.221], [0.743, 2.536, 12.07], [1.719, 0.686, 8.32], [8.18, 0.919, 11.709], [7.815, 6.149, 11.634], [9.176, 10.218, 11.229], [4.436, 9.687, 7.535], [0.238, 0.052, 11.602], [2.967, 1.622, 5.751], [2.766, 3.223, 5.44], [8.082, 9.222, 8.718], [2.188, 3.916, 7.809], [7.799, 7.839, 9.548], [1.278, 1.276, 11.223], [8.873, 7.211, 5.192], [7.969, 4.474, 8.186], [9.904, 9.843, 5.18], [2.728, 4.519, 6.393], [9.728, 4.609, 12.088], [0.227, 0.651, 5.721], [0.451, 7.987, 6.561], [4.494, 1.259, 5.257], [7.362, 3.464, 11.913], [9.12, 10.101, 9.602], [8.378, 4.435, 9.724], [3.433, 8.806, 8.461], [1.267, 1.528, 9.616], [6.075, 7.915, 11.599], [8.563, 2.838, 5.798], [2.833, 1.176, 11.653], [8.208, 5.837, 5.768], [4.567, 0.727, 9.678], [2.876, 1.287, 7.345], [5.542, 1.534, 11.896], [8.455, 3.114, 7.412], [5.592, 3.574, 5.664], [1.887, 5.002, 12.247], [9.53, 8.482, 6.007], [0.432, 0.506, 7.336], [6.58, 5.996, 5.721], [1.726, 0.815, 5.059], [3.46, 7.163, 11.894], [4.114, 5.325, 6.655], [0.811, 6.047, 8.348], [7.326, 1.817, 5.382], [7.601, 7.676, 11.158], [4.274, 9.675, 11.868], [4.322, 0.675, 11.281], [4.533, 8.208, 11.268], [1.43, 6.865, 7.096], [7.054, 1.913, 12.315], [1.761, 5.754, 5.944], [8.312, 4.649, 11.322], [0.72, 4.119, 10.045], [8.563, 4.352, 5.112], [4.6, 4.83, 12.025], [5.712, 1.647, 7.496], [4.313, 8.23, 9.674], [5.797, 2.002, 5.925], [8.63, 8.784, 11.814], [2.737, 7.598, 7.726], [9.898, 2.016, 5.417], [8.373, 3.185, 22.779], [9.846, 10.184, 24.163], [7.036, 1.896, 13.942], [9.848, 3.184, 24.163], [2.009, 8.434, 23.06], [6.975, 6.823, 18.865], [0.642, 4.932, 24.531], [3.122, 6.684, 22.776], [9.67, 1.434, 20.646], [5.843, 6.686, 22.582], [8.701, 1.436, 24.592], [3.45, 4.934, 24.59], [8.371, 6.688, 22.78], [4.419, 10.184, 18.764], [5.671, 3.212, 20.426], [2.963, 8.463, 19.239], [0.642, 8.435, 24.534], [7.02, 5.0, 20.849], [5.842, 10.185, 22.582], [5.653, 10.153, 20.466], [4.462, 4.986, 20.704], [0.373, 6.688, 20.454], [0.596, 3.184, 22.575], [5.89, 1.434, 24.539], [3.124, 3.185, 22.775], [8.702, 8.437, 24.592], [4.596, 3.183, 24.166], [6.941, 5.632, 16.714], [7.26, 1.436, 23.067], [3.449, 1.435, 24.589], [1.721, 8.446, 20.942], [0.79, 9.345, 16.124], [7.261, 4.936, 23.066], [9.582, 2.918, 18.565], [5.718, 6.631, 20.5], [0.416, 10.229, 20.491], [0.593, 10.183, 22.576], [7.108, 3.226, 18.965], [0.594, 6.685, 22.577], [8.703, 4.937, 24.591], [8.338, 8.463, 19.199], [7.258, 8.436, 23.069], [2.011, 4.933, 23.06], [1.76, 1.464, 20.897], [2.997, 4.828, 19.288], [3.08, 1.462, 19.187], [1.018, 3.85, 15.465], [4.593, 10.184, 24.166], [9.74, 8.546, 20.668], [9.146, 10.558, 15.032], [1.701, 4.873, 20.916], [8.392, 5.021, 18.87], [2.01, 1.435, 23.059], [9.847, 6.685, 24.163], [3.137, 0.968, 17.035], [5.891, 4.934, 24.536], [9.719, 4.817, 20.406], [4.594, 6.683, 24.166], [5.846, 3.184, 22.581], [8.19, 1.434, 19.172], [4.264, 3.184, 18.924], [7.019, 8.374, 20.931], [3.449, 8.434, 24.588], [1.868, 10.176, 19.089], [0.642, 1.436, 24.531], [4.488, 1.38, 20.65], [4.494, 8.339, 20.536], [6.977, 1.468, 20.89], [0.356, 3.119, 20.429], [3.121, 10.185, 22.776], [8.37, 10.186, 22.779], [5.89, 8.434, 24.541], [1.863, 8.709, 14.221], [3.684, 3.937, 14.594], [8.827, 2.956, 15.58], [3.2, 8.568, 17.197], [5.679, 4.785, 13.957], [9.489, 6.782, 18.977], [1.994, 6.488, 14.8], [2.516, 4.938, 15.483], [9.823, 10.132, 16.733], [4.153, 10.056, 16.663], [5.591, 6.714, 17.066], [8.107, 0.865, 17.05], [5.714, 0.673, 16.287], [9.648, 4.885, 17.238], [7.114, 10.158, 19.111], [2.76, 4.937, 17.21], [7.28, 0.604, 15.298], [8.778, 8.702, 17.091], [10.703, 1.44, 16.844], [3.753, 9.746, 14.95], [1.909, 6.688, 19.12], [5.806, 8.47, 16.813], [9.703, 10.275, 18.734], [6.86, 9.669, 14.489], [10.136, 3.216, 16.644], [4.508, 6.415, 18.574], [1.74, 3.147, 18.947], [4.521, 6.192, 15.701]]}, "run_times": ["melt and quench of 2 cells with the learned potential PET-MAD, 64 runs (172 atoms): 2,232 to 5,396 s each on 4 vCPUs (AMD EPYC, Intel Xeon).", "r²SCAN relaxation, 128 runs (172 atoms): 120 to 1,000 s each on 16 vCPUs (AMD EPYC, Intel Xeon).", "HSE06 single point, 4 runs (172 atoms): 479 to 562 s each on 16 vCPUs (AMD EPYC)."]}